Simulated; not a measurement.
{"formula": "Ti3Zn2O", "space_group": "P4_132", "property": "Bader charges", "method": {"name": "r²SCAN, with Bader's analysis of the density", "program": "our DFT code", "known_error": "In our tests on over 100 crystals, our DFT code's and VASP's mean charges of an element differed by 0.01 e in the median, and by about 0.3 e at most, in perchlorates, where our DFT code's match a calculation with all the electrons."}, "notes": ["A Bader charge is not an oxidation state: in a salt it's usually smaller, and in an alloy it also counts how the atoms share the space.", "Our own script averages the atoms' charges, and gives any maximum of the density on a bond between two like atoms of a non-metal or metalloid to those atoms.", "Electrons between the atoms, as in an electride, count as an atom's unless the density has a maximum there."], "caution": "The crystal's structure or ground state is in some doubt; see the notes after the results.", "structure": {"cell": {"a": 6.808}, "sites": [["Ti", "12d", 0.125, 0.2084, 0.4584], ["Zn", "8c", 0.0717, 0.0717, 0.0717], ["O", "4a", 0.375, 0.375, 0.375]], "relaxed_in": "r²SCAN", "starting_structure": "a calculated one from the Alexandria database"}, "values": {"mean_charges_e": {"Ti": 1.11, "Zn": -0.93, "O": -1.49}, "mean_basin_volumes_Å3": {"Ti": 11.3, "Zn": 17.4, "O": 10.1}}, "ground_state": {"method": "r²SCAN", "program": "our DFT code", "energy_above_hull_meV_per_atom": 0, "magnetic_order": "ferromagnetic", "kind_of_order_is_decided_in_this_method": false}, "notes_on_the_results": {"notes": ["The remaining notes are on the crystal's structure and ground state.", "The magnetic order is undecided, since the lowest states are too close to rank with confidence. DFT often gives a metal weak moments that the real one lacks, so this one's may not be real."]}, "run_times": {"this_property": ["Our DFT code, r²SCAN single point with Bader charges (24 atoms, 432 k-points, spin-polarised): 92 s on 16 vCPUs (AMD EPYC)."]}}